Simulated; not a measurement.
{"film": "amorphous In–Ga–Zn oxide (In:Ga:Zn = 1:2:1)", "defect": "an oxygen vacancy", "method": "Plane-wave PAW DFT in VASP 6.6.1, with the potentials In_d, Ga_d_GW, Zn, O and H, at 450 eV, in a periodic amorphous cell of about 72 metal atoms, made self-consistent at the one k-point (¼, ¼, ¼). Each run begins with a rough one in PBEsol, which in a charged cell gives a BRMIX warning, as it starts from neutral atoms. Every run is a single point at a structure that r²SCAN relaxed in our DFT code, in a cell that a learned potential had quenched. A defect's structure is a minimum from a search about one site. It needn't be the lowest there, nor its charge the stable one. The cell has one defect for about 100 O, and a uniform background cancels any charge. Its O are matched to the perfect film's by the least movement, which also names any vacant site, and a distance from the defect is from the nearest of that site and its H. r²SCAN and LAK are meta-GGAs, and HSE06 is a screened hybrid. A quadrupole coupling, as NMR sees it, is C_Q = eQV_zz/h, where V_zz is the largest principal value in size of the electric field gradient at the nucleus, with the atoms at rest and no spin. η is that tensor's asymmetry, from 0 to 1, and near 1 the sign of C_Q means little. Q is 2.85783 for ²H, −25.58 for ¹⁷O, 772 for ¹¹⁵In, 107 for ⁷¹Ga and 122 for ⁶⁷Zn, in mb (Pyykkö, Mol. Phys. 116, 1328, 2018), the last good to 8%. The cores are frozen, so their polarisation is left out. The atoms described are any H, any hydroxyl's O, the nearest metal to any H on metal and, where electrons are trapped, the nearby metal or pair of metals whose spheres gain most s electrons in r²SCAN. Beside an H, those must also match the metals that hold the electrons in our DFT code. If that leaves no O or no metal, the most changed one is added, which is that within 4 Å whose 1s level the defect moves most, up or down. In, Ga and Zn count as bonded to O within 2.65, 2.35 and 2.5 Å, and to H within 2.45, 2.2 and 2.25, and H to O within 1.3.", "film's_making": "The film is modelled by 8 cubic, periodic and stoichiometric cells of 171 atoms, with no surface and no hydrogen of their own. A learned potential cooled each from a melt, at 10 K/ps from 1,900 to 700 K, at no pressure. r²SCAN relaxed the cells to zero pressure, though a cube keeps a shear stress of about 1 GPa, and aged them: it put a vacancy (neutral, and +2) or a proton at each O, or a hydride beside each metal atom, relaxed, undid that and relaxed again, and kept any form that was over 0.04 eV lower with no O–O or metal–metal bond. A wider search can still find lower ones. A sputtered or ALD film isn't made so, and its structure may differ.", "known_errors": "Against PySCF's r²SCAN with all electrons in 11 small molecules, the gradients at In, Ga and Zn were on average 10 to 12% too small with the usual potentials, and 2 to 4% with semicore ones, which free the next s and p shells. With either they were about 4% too small at O, and 3% too large at H. In four cells of amorphous InGaZnO₄, semicore potentials raised In's by 10%, Ga's by 9% and Zn's by 4%. No value here is corrected for that. In five defects' cells with the usual potentials, a cutoff of 600 eV or four k-points moved an element's in r²SCAN by under 1% on average. No larger cell was tried, and no second code has repeated a film.", "lab_check": "Against seven measured couplings of Zn, Ga and O in crystalline oxides and hydroxides, r²SCAN's median miss was 20%, which misses our bar of 15%, LAK's 20% and HSE06's 18%. r²SCAN's were 20 to 26% too small at three Ga, 43% at the one Zn, and up to 17% too large at three O. With semicore potentials, which we tried afterwards, its median miss was 18%. We found none at In or H, or in a film.", "series": "Quadrupole couplings: oxygen vacancies in amorphous In–Ga–Zn oxide (In:Ga:Zn = 1:2:1)", "cell": {"name": "cell 3, site 106", "atoms_with_no_defect": "In18 Ga36 Zn18 O99", "side_Å": 12.83, "film's_density_g/cm³": 5.66}, "charge": "+2", "metals_about_the_vacant_site_in_the_perfect_film": "In2Ga", "atoms_within_4_Å_of_the_defect_or_described_below,_by_their_numbers_in_this_cell,_xyz_in_Å": "the vacant site: 0.00 0.00 0.00; In 4: 1.70 1.64 0.22; O 106: -2.20 -0.03 1.43; Ga 22: -0.88 -0.78 2.37; O 169: 2.11 0.08 1.60; O 73: 0.28 -2.05 1.69; Ga 42: 1.96 -1.66 1.03; O 102: 1.72 1.19 -1.88; O 120: -2.31 0.49 -1.64; O 126: 0.22 2.88 -0.43; In 12: -1.28 -1.20 -2.43; O 77: 2.66 -1.34 -0.69; Ga 35: 2.09 -0.58 -2.30; In 14: -1.81 2.48 -1.26; O 72: -2.38 -2.17 -0.97; O 154: 0.67 -1.44 -3.00; O 125: -0.11 0.47 3.39; In 2: -3.50 -0.59 -0.10; O 138: -2.28 2.77 0.86; O 151: 1.86 2.48 2.22; Ga 46: 1.67 0.97 3.38", "nuclei": [{"nucleus": "¹⁷O of atom 73", "is": "the most changed O within 4 Å", "neighbours_(and_how_many_O_each_metal_has)": "Ga at 1.85 Å (4 O), Ga at 1.85 Å (4 O), Ga at 2.04 Å (6 O)", "from_the_defect_Å": 2.68, "in_the_perfect_film": "Ga at 1.85 Å (4 O), Ga at 1.86 Å (4 O), Ga at 2.01 Å (6 O)", "moved_from_there_Å": 0.15, "in_the_perfect_film_in_r²SCAN": {"C_Q_MHz": 5.41, "η": 0.64}, "C_Q_MHz": {"r²SCAN": 5.1, "LAK": 4.75, "HSE06": 5.34}, "η": {"r²SCAN": 0.78, "LAK": 0.8, "HSE06": 0.77}}, {"nucleus": "¹¹⁵In of atom 4", "is": "the most changed metal within 4 Å", "neighbours": "O at 2.04, 2.07, 2.12, 2.15 and 2.18 Å; nearest metal In at 3.14 Å", "from_the_defect_Å": 2.37, "in_the_perfect_film": "O at 2.09, 2.13, 2.15, 2.19, 2.22 and 2.28 Å; nearest metal In at 3.17 Å", "moved_from_there_Å": 0.21, "in_the_perfect_film_in_r²SCAN": {"C_Q_MHz": 131, "η": 0.61}, "C_Q_MHz": {"r²SCAN": -195, "LAK": -192, "HSE06": -207}, "η": {"r²SCAN": 0.84, "LAK": 0.83, "HSE06": 0.81}}], "other_atoms_within_4_Å": {"columns": "the atom (and its neighbours), its distance from the defect in Å, C_Q in MHz in the perfect film in r²SCAN, the same here in r²SCAN, LAK and HSE06, and η here in r²SCAN", "rows": ["O 106 (InGa2, was InGa2Zn) 2.62 2.51 4.38 4.00 4.63 0.75", "Ga 22 (4 O) 2.64 18.7 20.4 20.6 21.3 0.40", "O 169 (InGa2) 2.65 -3.07 4.35 4.03 4.55 0.21", "Ga 42 (4 O) 2.77 18.9 19.6 19.4 20.2 0.40", "O 102 (InGa2) 2.81 -4.75 4.80 4.42 5.07 0.78", "O 120 (In4) 2.88 1.96 -2.60 -2.34 -2.74 0.82", "O 126 (In2Ga) 2.92 3.95 4.99 4.65 5.19 0.65", "In 12 (5 O) 3.00 -300 -298 -294 -316 0.73", "O 77 (Ga2Zn) 3.06 5.11 5.27 5.00 5.39 0.51", "Ga 35 (4 O) 3.16 -9.9 -9.4 -9.4 -9.8 0.80", "In 14 (6 O) 3.32 -290 -232 -231 -244 0.69", "O 72 (In3Zn) 3.37 -2.94 -3.70 -3.42 -3.91 0.22", "O 154 (InGaZn) 3.40 5.23 5.63 5.24 5.81 0.35", "O 125 (InGa2) 3.43 4.75 4.50 4.07 4.79 0.59", "In 2 (6 O) 3.55 -153 -141 -140 -150 0.55", "O 138 (In2Ga) 3.70 4.24 4.19 3.84 4.43 0.35", "O 151 (In2GaZn) 3.81 1.39 1.08 1.07 1.09 0.13", "Ga 46 (5 O) 3.89 7.9 -12.7 -13.0 -13.1 0.41"]}, "run_times": ["r²SCAN ground state, with core levels and field gradients, in VASP, 2 runs (170 to 171 atoms): 494 to 829 s each on 16 vCPUs (AMD EPYC, Intel Xeon).", "LAK ground state, with core levels and field gradients, in VASP (170 atoms): 1,085 s on 16 vCPUs (AMD EPYC).", "HSE06 ground state, with core levels and field gradients, in VASP (170 atoms): 3,528 s on 16 vCPUs (AMD EPYC)."]}